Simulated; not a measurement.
{"formula": "AgMn3O8", "space_group": "C2/m", "property": "plasma frequency and Fermi velocity", "method": {"name": "r²SCAN+U (U = 1.7 eV on Mn)", "program": "The DFT code and BoltzTraP2 26.3.1", "known_error": "In our tests on 28 metals, its plasma frequencies missed the measured ones by 13% in the median and were mostly too high, most of all in the magnets Fe and FeSn, at 1.7 and 2.6 times the measured."}, "notes": ["BoltzTraP2 interpolated the bands from 1050 irreducible k-points. The sums over the Fermi surface are at 300 K, without spin–orbit coupling. The plasma frequency is Drude's, unscreened. All electrons are taken to have one mean free path λ, which isn't calculated. Correlations that make electrons heavier are left out.", "These figures depend on the U, and this method can leave a real Mott insulator metallic.", "These are the figures of the magnetic order that is given, and can change much with that order.", "The remaining notes are on the crystal's structure and ground state.", "r²SCAN+U can choose the wrong magnetic order, or give one to a crystal that really has none."], "caution": "Some of these results are doubtful; see the notes after them.", "values": {"plasma_frequency_eV": 0.64, "rms_fermi_velocity_1e5_m_per_s": 1.08, "resistivity_times_mean_free_path_1e-16_ohm_m2": 144, "lowest_plasma_frequency_eV": 0.46, "highest_plasma_frequency_eV": 0.87, "resistivity_times_mean_free_path_along_best_axis_1e-16_ohm_m2": 90.5, "resistivity_times_mean_free_path_along_worst_axis_1e-16_ohm_m2": 242, "spin_polarisation_of_current_percent": 100}, "structure": {"cell": {"a": 8.058, "b": 5.51, "c": 6.746, "beta": 91.73}, "sites": [["Ag", "2a", 0, 0, 0], ["Mn", "2c", 0, 0, 0.5], ["Mn", "4i", 0.36, 0, 0.2759], ["O", "4i", 0.2314, 0, 0.4681], ["O", "4i", 0.2563, 0, 0.0643], ["O", "8j", 0.0254, 0.2405, 0.7065]], "relaxed_in": "r²SCAN+U (U = 1.7 eV on Mn)", "starting_structure": "a guess, made by putting other elements into another crystal's structure, and relaxing or resizing it with learned potentials"}, "ground_state": {"method": "r²SCAN+U", "program": "dft", "energy_above_hull_meV_per_atom": 238, "magnetic_order": "ferrimagnetic", "kind_of_order_is_decided_in_this_method": false}, "notes_on_the_results": {"notes": ["The plasma frequency is 0.87 eV along b, 0.51 at 2° from [10−1] and 0.46 at 8° from [101], with a root mean square of 0.64.", "The resistivity times λ is 90.5 × 10⁻¹⁶ Ω m² along b, 178 at 5° from [10−1] and 242 at 5° from [101], with a harmonic mean of 144.", "The mean plasma frequency is 0.64 eV for the majority spin and 0.00 eV for the minority spin, which add in squares. In these sums the two spins have 0.17 and 0.00 states per eV and atom. With one relaxation time, the current's spin polarisation is 100%, in favour of the majority spin.", "In this method it has few carriers, whose number rests on a slight overlap of the bands, so these figures are only rough.", "The remaining notes are on the crystal's structure and ground state.", "The magnetic order is undecided, since the lowest states are too close to rank with confidence.", "The gap depends on the order: in r²SCAN+U and on the same k-points, another state, with opposed spins and no net moment, has a gap of 0.21 eV.", "The crystal comes out as a metal with its U, which suits insulators: a U favours moments, and an order of charges or orbitals that would open a gap can be missed."]}, "run_times": {"this_property": ["r²SCAN+U single point with band energies, 6 runs (12 atoms, 576 k-points, spin-polarised): from 20 s (bands at 134 k-points) to 42 s (bands at 320 k-points) on 16 vCPUs (AMD EPYC), summing to 3.2 min.", "BoltzTraP2, band interpolation and Boltzmann transport, 3 runs (12 atoms, 4 bands): from 3 s (134 irreducible k-points) to 7 s (1,050 irreducible k-points) on 4 vCPUs (AMD EPYC), summing to 13 s.", "Together these used 52 vCPU-minutes."]}}